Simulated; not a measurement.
{"material": "amorphous Si₈Te₅₂S₄₀", "nominal_atomic_percent": {"S": 40.0, "Si": 8.0, "Te": 52.0}, "how_its_cells_were_made": "A learned potential (a NEP) cooled 6 melts of about 100 atoms (starting temperature 1200 K) at 0.7 K/ps, under 0.3 GPa, and another, PET-MAD, annealed them. VASP, in r²SCAN+rVV10 without spin, then relaxed each glass's atoms and volume at 0 K. The melts were cooled under a load, which was chosen to bring six trial glasses near their measured densities. So fast a quench leaves more disorder than a real glass has, and the composition may really crystallise or unmix.", "cell": "Number 5 of 6. One cell's values scatter about the glass's.", "atoms_in_the_cell": {"S": 40, "Si": 8, "Te": 52}, "structure": {"method": "A learned potential's quench, last relaxed in r²SCAN+rVV10 by our DFT code.", "cubic_cell_side_angstrom": 14.634, "positions_angstrom": {"S": [[10.36, 7.41, 7.99], [1.85, 6.63, 8.26], [2.65, 0.24, 2.8], [6.07, 7.83, 14.54], [7.23, 13.94, 14.11], [1.39, 9.93, 9.45], [14.07, 13.46, 1.94], [6.24, 6.26, 3.7], [0.27, 5.94, 14.54], [3.76, 5.29, 5.5], [4.42, 3.28, 2.44], [8.19, 3.25, 3.23], [0.24, 5.8, 5.45], [9.53, 1.57, 10.68], [14.55, 0.82, 4.76], [6.9, 3.78, 6.25], [13.4, 12.93, 8.01], [10.28, 12.09, 14.61], [2.72, 8.42, 5.48], [5.87, 9.76, 10.65], [1.41, 12.26, 4.53], [12.62, 9.77, 9.48], [2.41, 0.61, 9.62], [0.04, 10.01, 6.68], [9.26, 6.15, 4.86], [10.92, 7.35, 11.72], [3.46, 3.69, 8.41], [4.28, 13.89, 6.49], [4.46, 8.5, 6.6], [7.55, 1.2, 11.05], [11.14, 10.58, 6.68], [9.25, 10.43, 9.55], [9.5, 14.48, 2.35], [4.63, 9.2, 14.28], [6.0, 6.35, 8.57], [7.4, 11.56, 2.0], [6.41, 4.96, 9.94], [8.74, 8.27, 2.08], [7.58, 9.36, 4.89], [10.31, 11.18, 3.38]], "Si": [[9.38, 12.41, 1.88], [8.49, 10.12, 3.12], [2.1, 6.44, 6.11], [7.95, 7.5, 3.89], [10.75, 9.41, 8.46], [0.8, 14.03, 3.54], [7.62, 4.82, 4.54], [13.0, 10.86, 7.69]], "Te": [[7.93, 8.57, 10.84], [14.06, 10.7, 4.45], [3.99, 12.93, 2.21], [1.44, 3.9, 0.05], [2.9, 14.21, 13.03], [12.57, 6.81, 6.82], [13.46, 3.83, 3.21], [3.79, 6.08, 11.79], [3.95, 7.67, 9.18], [0.71, 13.2, 11.43], [12.34, 2.53, 1.04], [6.54, 12.14, 12.54], [4.25, 11.35, 6.77], [1.78, 9.18, 11.83], [14.43, 10.9, 12.77], [11.0, 0.68, 12.47], [7.96, 12.66, 6.03], [10.62, 7.88, 14.05], [14.18, 2.85, 12.1], [8.77, 3.95, 7.84], [6.74, 11.07, 8.02], [2.47, 11.93, 0.14], [12.07, 5.01, 12.12], [11.19, 13.57, 8.83], [6.91, 13.64, 9.99], [11.47, 14.61, 3.85], [1.44, 0.54, 7.26], [5.32, 0.5, 0.36], [2.93, 3.02, 6.1], [5.29, 4.71, 0.75], [12.82, 1.46, 9.81], [13.26, 9.01, 0.66], [1.3, 9.42, 1.92], [14.33, 0.71, 0.42], [13.83, 6.54, 10.74], [10.95, 3.47, 6.3], [14.08, 2.47, 7.65], [8.98, 4.64, 1.36], [2.52, 7.78, 14.6], [1.03, 4.47, 10.4], [8.79, 2.81, 14.09], [12.13, 8.1, 4.39], [6.51, 6.41, 12.42], [6.46, 0.15, 6.96], [11.05, 12.72, 11.47], [2.5, 12.04, 9.34], [5.9, 2.94, 13.35], [10.21, 0.77, 6.13], [13.83, 6.71, 2.47], [2.03, 4.02, 2.79], [4.49, 1.85, 9.48], [9.01, 10.29, 13.39]]}}, "density": {"method": "The volume that VASP's r²SCAN+rVV10 gave after the learned potential's quench.", "known_error": "It was about 4% under the measured density in 32 chalcogenide glasses and films.", "g_per_cm3": 4.31}, "thermal_conductivity": {"method": "Calculated by the harmonic theory of Allen and Feldman, in r²SCAN+rVV10 without spin, by our plane-wave PAW DFT code. That relaxed the cell's atoms again at its volume, to 0.003 eV/Å, and found its force constants by perturbation theory, at 300 eV and Γ. They were interpolated to 4×4×4 wavevectors. The long-ranged forces of the Born charges are left out in this cell, where the filled and empty levels at that k-point, which may be a defect's, lie within 0.5 eV, and the levels there are smeared by 0.05 eV. A mode's diffusivity sums its couplings to the others by the heat flux, and we gave that sum's delta function a Gaussian's standard deviation of 0.39 meV, which is four spacings of the lower half of the modes. The modes have Bose–Einstein statistics, and the structure is frozen at every temperature. Anharmonicity, the long free paths of sound waves, any electrons' heat and a film's interfaces are left out.", "known_error": "It usually reads low, and it failed its check on changes. For about 35 chalcogenide glasses and films at room temperature, it gave a median of about 0.75 of the measured value, and 0.6 to 1.15 for eight in ten. Most bulk selenides read about 0.7, as did Ge₂Sb₂Te₅, the best-measured film, while one laboratory's films and two Te-rich glasses mostly read high. It followed the changes among bulk Ge–Ga–Se glasses, but among like tellurides it did worse than assuming none. Other temperatures are unchecked, and many such glasses soften or crystallise below 600 K.", "at_300_k_w_per_m_k": 0.133, "along_x_y_and_z_at_300_k_w_per_m_k": [0.127, 0.145, 0.127], "by_temperature_w_per_m_k": {"100 K": 0.122, "150 K": 0.128, "200 K": 0.131, "250 K": 0.132, "300 K": 0.133, "400 K": 0.134, "500 K": 0.134, "600 K": 0.134}}, "run_times": ["r²SCAN+rVV10 relaxation, perturbation theory and Allen–Feldman sums in our DFT code (100 atoms): 676 s on 16 vCPUs (AMD EPYC)."]}